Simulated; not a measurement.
{"formula": "LiPu4Tl5", "space_group": "P4/mmm", "property": "electric field gradients and quadrupole couplings", "method": {"name": "r²SCAN", "program": "dft", "known_error": "In our tests on 74 crystals, none a known magnet or with a U, 83 quadrupole couplings lay typically 10% from the measured ones, but small ones can be far off, and in four salts with nearly degenerate d orbitals Fe's Mössbauer splittings were mostly 1.6 to 3 times too large."}, "notes": ["The gradients are for atoms at rest. Vzz is the tensor's principal value of largest size. A coupling is the size of eQVzz/h, for the isotope's tabulated quadrupole moment Q (Stone, IAEA, INDC(NDS)-0833, 2021). A site's number counts its element's sites in the structure's order.", "Spin–orbit coupling is left out, which can move the gradients at and beside Pu and Tl. In our tests it moved some heavy elements' by next to nothing, and Bi's in Bi₂Se₃ by over half.", "We haven't compared a gradient at Tl1, Tl2 and Tl3 with measurement, so the known error doesn't cover it.", "The gradients are those of the magnetic state, whose order, uneven filling of the orbitals or slight distortion can give a site a gradient or an asymmetry that the structure's symmetry forbids. Where it makes a site's atoms differ, the largest is given. An NQR line leaves out the hyperfine field of that order, which would split it.", "The remaining notes are on the crystal's structure and ground state.", "A partly filled 5f shell has several states in r²SCAN, and a calculation can end in one that is up to 0.1 eV per atom above the lowest, with another gap and another ranking of the magnetic orders. In our tests, r²SCAN's volumes for metals with moments on plutonium ran from 6% too small to 10% too large.", "The ground state's moments on plutonium are the spins alone, without the orbital moments that spin–orbit coupling brings. The real moments on plutonium, and their order, may be quite different, and in many such metals they vanish.", "DFT can miss strong correlation in the 5f bands of plutonium, so the real states at the Fermi level may be quite different.", "r²SCAN can give a metal moments that are too large, or that the real one lacks, and can choose the wrong order."], "caution": "Some of these results are doubtful; see the notes after them.", "values": {"sites": {"Li": {"Vzz_1e21_V_per_m2": 0.02}, "Pu1": {"Vzz_1e21_V_per_m2": null}, "Pu2": {"Vzz_1e21_V_per_m2": null}, "Tl1": {"Vzz_1e21_V_per_m2": -38.0, "asymmetry": 0.0}, "Tl2": {"Vzz_1e21_V_per_m2": -16.8, "asymmetry": 0.0}, "Tl3": {"Vzz_1e21_V_per_m2": -38.6, "asymmetry": 0.0}}}, "structure": {"cell": {"a": 3.421, "c": 22.172}, "sites": [["Li", "1a", 0, 0, 0], ["Pu", "2g", 0, 0, 0.1805], ["Pu", "2g", 0, 0, 0.3934], ["Tl", "1d", 0.5, 0.5, 0.5], ["Tl", "2h", 0.5, 0.5, 0.0755], ["Tl", "2h", 0.5, 0.5, 0.286]], "relaxed_in": "r²SCAN", "starting_structure": "a calculated one from the Open Quantum Materials Database"}, "ground_state": {"method": "r²SCAN", "program": "dft", "energy_above_hull_meV_per_atom": 1, "magnetic_order": "antiferromagnetic"}, "notes_on_the_results": {"notes": ["In 10²¹ V/m², Vzz comes out as −14.2 (asymmetry 0.00) at Pu1 and −16.4 (asymmetry 0.00) at Pu2. That isn't given as a value, since the f shell may be partly filled, and this calculation can't be relied on for which of its orbitals are filled.", "At Tl1, Tl2 and Tl3, a coarser mesh of k-points may change the gradient by up to a quarter, or by 0.04 × 10²¹ V/m² where it is small.", "At Li the asymmetry comes out as 0.00, with Vzz along c, and 7Li's coupling and highest NQR line as 0.02 and 0.01 MHz. Only Vzz is given as a value, and it shows only that the gradient is near zero, since in a metal so small a one may be mostly the k-mesh's noise."]}, "run_times": {"this_property": ["r²SCAN single point with electric field gradients, 2 runs (10 atoms, spin-polarised): 69 s (676 k-points) and 7.0 min (1,734 k-points) on 16 vCPUs."]}}